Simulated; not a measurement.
{"formula": "U4Tc7Si6", "space_group": "Im-3m", "property": "magnetic ordering temperature, exchange couplings and magnons", "method": {"name": "r²SCAN linear response, with a classical Monte Carlo", "program": "The DFT code and UppASD 6.0.2"}, "notes": ["The spins are turned slightly, with all the electrons free to relax, and the energy is mapped on E = −Σ J e·e over pairs of unit vectors, so a positive J favours parallel spins.", "The response is on a k-mesh of 343 points, with 182 empty bands and a smearing of 0.1 eV.", "The Curie–Weiss temperature is much rougher than an ordering temperature, and can have the wrong sign where couplings compete.", "An element's sites are numbered as they come in the structure.", "The remaining notes are on the crystal's structure and ground state.", "A partly filled 5f shell has several states in r²SCAN, and a calculation can end in one that is up to 0.1 eV per atom above the lowest, with another gap and another ranking of the magnetic orders. In our tests, r²SCAN's volumes for metals with moments on uranium ran from 4% too small to 7% too large.", "DFT can miss strong correlation in the 5f bands of uranium, so the real states at the Fermi level may be quite different.", "r²SCAN can give a metal moments that are too large, or that the real one lacks, and can choose the wrong order."], "caution": "Some of these results are doubtful; see the notes after them.", "values": {"curie_temperature_K": null}, "structure": {"cell": {"a": 8.198}, "sites": [["U", "8c", 0.25, 0.25, 0.25], ["Tc", "2a", 0, 0, 0], ["Tc", "12d", 0.25, 0, 0.5], ["Si", "12e", 0.3123, 0, 0]], "relaxed_in": "r²SCAN", "starting_structure": "a calculated one from the Materials Project"}, "ground_state": {"method": "r²SCAN", "program": "dft", "energy_above_hull_meV_per_atom": 0, "magnetic_order": "ferromagnetic"}, "notes_on_the_results": {"notes": ["Because of the f moments of U, none of the figures below is given as a value.", "In this calculation it is a metal. Its spins are U 0.68 μB, with what they induce around them. The moments on Tc1 (0.21 μB) and Tc2 (0.23 μB) count as induced, and not as spins. Spin–orbit coupling is left out, and the functional describes the f moments of U badly, so what follows may be far from the truth.", "The chief couplings in meV, each with the first atom's number of such neighbours: U–U +5.39 (6 at 4.10 Å), +0.84 (12 at 5.80 Å), +2.82 (6 at 7.10 Å), +0.79 (2 at 7.10 Å), +0.66 (6 at 8.20 Å), +0.40 (12 at 10.04 Å), +0.05 (12 at 10.04 Å).", "All of one atom's couplings add up to: U +67.5 meV. The model fades them out between 7 and 14 Å, and each sum is of the faded ones, though the chief couplings are given whole.", "In the model this order is stable against every small turn, so no spiral, canting or other order lies lower.", "In a classical Monte Carlo (UppASD) it orders at 229 K, against 261 K in mean field. Moments this small change their size as they turn, which the model leaves out, so the temperatures may be wrong by a factor of two or more. The Curie–Weiss temperature is +261 K.", "Magnons, by UppASD's linear spin-wave theory without anisotropy: their band is 299 meV wide, and the stiffness D of ħω = Dq² is 1150 meV Å². That is an exchange stiffness A of 4.6 pJ/m. The higher magnons would be broadened by the electrons' spin flips.", "The remaining notes are on the crystal's structure and ground state.", "The ground state's moments on uranium are the spins alone, without the orbital moments that spin–orbit coupling brings. The real moments on uranium, and their order, may be quite different, and in many such metals they vanish.", "Spin–orbit coupling takes the ground state's density of states at the Fermi level from 0.49 to 0.72 per eV per atom. So large a change may come from a sharp peak, and is then unreliable.", "Spin–orbit coupling takes the ground state's largest spin moment from 0.98 to 0.58 μB."]}, "run_times": {"this_property": ["r²SCAN single point (17 atoms, 4×4×4 k-mesh, spin-polarised, light settings): 31 s on 4 vCPUs (AMD EPYC).", "r²SCAN single point with exchange couplings (17 atoms, 7×7×7 k-mesh, spin-polarised): 13 min on 16 vCPUs (AMD EPYC).", "UppASD, classical Heisenberg Monte Carlo temperature scan with the model's ground state and spin waves (4 spins and 340 couplings per cell, supercells of some thousands of spins): 31 s on 16 vCPUs (AMD EPYC).", "Together these used 3.6 vCPU-hours."]}}